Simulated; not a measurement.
{"material": "HfO2 with La on 6.25% of the cation sites, Ce on 3.12% of the cation sites and compensating vacancies on 1.56% of the O sites, stress-free", "wanted": "its permittivity, stiffness and piezoelectric constants", "series": ["Fluorite oxides with 2 La on cation sites, 1 Ce on cation sites and 1 anion vacancy, in a cell of 32 formula units, stress-free: the host changes", "HfO2 with 2 X on cation sites, 1 Ce on cation sites and 1 anion vacancy, in a cell of 32 formula units, stress-free: the element X changes", "HfO2 with 2 La on cation sites, 1 X on cation sites and 1 anion vacancy, in a cell of 32 formula units, stress-free: the element X changes", "HfO2 with 2n La on cation sites, n Ce on cation sites and n anion vacancies, in a cell of 32 formula units, stress-free: the number n changes"], "method": "Plane-wave PAW DFT in our DFT code, at 0 K, in a neutral periodic cell of 32 formula units, Hf29La2CeO63, with a smooth cutoff centred at 570 eV (510 in HSE06). Structures were searched with the learned potential PET-MAD, and relaxed on the forces of r²SCAN+rVV10. The cations are in one fixed quasi-random arrangement. Vacancies and guest anions are on the lowest sites that a search of each stress-free phase found. The search for the tetragonal phase leans against forms in which Hf and Zr lose their eighth bond, so such a form can lie lower. The cell's edges are relaxed and its angles held, but for the monoclinic one. Values in r²SCAN, PBEsol, LDA and HSE06 are each relaxed again in that functional, on its own lattice. Gaps are between the last filled and the first empty level on four k-points that include Γ, after a search for lower electronic states. Optical permittivities and Born charges are by perturbation theory, on k-points that our DFT code refines. The ions' harmonic response, the stiffness and the Berry phases are by finite differences on the k-point (¼, ¼, ¼), and in HSE06 on those four points.", "definitions": "Permittivities are relative and at fixed strain, stiffnesses are at fixed field, and piezoelectric constants are the proper ones. All are those of one domain, with no part from moving walls, hopping defects or a change of phase. Axes 1, 2 and 3 are x, y and z, which lie along or near each cell's a, b and c. In the polar phase a is the long axis, and c points along the polarisation as counted from the fluorite structure. The tetragonal phase has a cell like the fluorite's, and its fourfold axis is that of its largest shift, which is usually a. d33f is along c, with the plane across it clamped. A mean is a third of the trace. The effective polar frequency is that at which one vibration with all the Born charges' strength would give the ions' part of the permittivity. The shifts are means along axis 3, for a field or a strain along it, and linearity is tested only there. Coordinations are Hoppe's effective ones.", "known_errors": ["Mean errors of r²SCAN+rVV10 against measurements at room temperature, with marks that were set beforehand: monoclinic and polar fluorites' static permittivity, 17% on 4 values (mark 25%); bulk yttria-stabilised zirconia's static permittivity, 21% on 4 values (mark 20%) and 44% on 1 change with doping, which misses; doped tetragonal and cubic films' static permittivity, 41% on 6 values (mark 25%), which misses; yttria-stabilised zirconia's optical permittivity, 9% on 1 value (mark 10%).", "For HfO2 and its alloys alone, the sizes were off by these amounts: static permittivity −31 to +145% (8 values).", "For ZrO2 and its alloys alone, the sizes were off by these amounts: static permittivity −11 to +27% (6 values); optical permittivity +9% (1 value).", "Laboratories differ by up to about half on these permittivities. Stiffnesses, piezoelectric constants, strained films and uncompensated vacancies weren't checked against measurements.", "Against denser k-meshes, in one or two doped cells, the semilocal permittivities, stiffnesses and e33 moved by 0.2% at most, and the shears' e by under 2%, but the one k-point splits tetragonal HfO2's two equal principal values by up to 6%.", "In 16 polar cells VASP, along our DFT code's patterns of shifts, differed on average by 2.9% in the ions' part of ε33, 3.7% in e33 and 0.6% in C33.", "In 3 doped hafnias, the standard deviation between two or three quasi-random arrangements was 0 to 2% in the monoclinic phase's mean static permittivity, 1 to 5% in the polar one's, 18 to 39% in the tetragonal one's and 7 to 43% in e33.", "In 5 doped zirconias, the standard deviation between two or three quasi-random arrangements was 0 to 1% in the monoclinic phase's mean static permittivity, 1 to 10% in the polar one's, 2 to 7% in the tetragonal one's and 3 to 32% in e33."], "doubts": ["Some of these results are doubtful; see the notes after them."], "phases": {"polar orthorhombic (Pca2₁)": {"mean_static_permittivity": {"r²SCAN+rVV10": 22.7, "r²SCAN": 23.5, "PBEsol": 24.2, "LDA": 22.9, "HSE06": 22.7}, "static_permittivity_11_22_33": {"r²SCAN+rVV10": [20.2, 24.0, 24.1], "r²SCAN": [20.8, 24.9, 24.9], "PBEsol": [21.4, 25.9, 25.2], "LDA": [20.4, 24.5, 23.8], "HSE06": [19.9, 23.9, 24.4]}, "mean_optical_permittivity": {"r²SCAN+rVV10": 4.79, "r²SCAN": 4.76, "PBEsol": 5.2, "LDA": 5.23, "HSE06": 4.43}, "e33_C_per_m2": {"r²SCAN+rVV10": -1.5, "r²SCAN": -1.39, "PBEsol": -1.4, "LDA": -1.49, "HSE06": -1.41}, "e31_C_per_m2": {"r²SCAN+rVV10": -1.37, "r²SCAN": -1.69, "PBEsol": -1.3, "LDA": -0.97, "HSE06": -1.77}, "e32_C_per_m2": {"r²SCAN+rVV10": -1.38, "r²SCAN": -1.41, "PBEsol": -1.31, "LDA": -1.27, "HSE06": -1.37}, "e15_C_per_m2": {"r²SCAN+rVV10": -0.21, "r²SCAN": -0.3, "PBEsol": -0.2, "LDA": -0.1, "HSE06": -0.34}, "e24_C_per_m2": {"r²SCAN+rVV10": 0.61, "r²SCAN": 0.58, "PBEsol": 0.65, "LDA": 0.7, "HSE06": 0.5}, "d33_pm_per_V": {"r²SCAN+rVV10": -2.7, "r²SCAN": -2.1, "PBEsol": -2.6, "LDA": -3.1, "HSE06": -2.2}, "d31_pm_per_V": {"r²SCAN+rVV10": -2.1, "r²SCAN": -3.7, "PBEsol": -2.1, "LDA": -0.6, "HSE06": -4.2}, "d32_pm_per_V": {"r²SCAN+rVV10": -2.0, "r²SCAN": -1.8, "PBEsol": -2.0, "LDA": -2.0, "HSE06": -1.5}, "d15_pm_per_V": {"r²SCAN+rVV10": -2.7, "r²SCAN": -4.1, "PBEsol": -2.7, "LDA": -1.2, "HSE06": -4.8}, "d24_pm_per_V": {"r²SCAN+rVV10": 6.9, "r²SCAN": 6.7, "PBEsol": 7.9, "LDA": 8.0, "HSE06": 5.6}, "d33f_pm_per_V": {"r²SCAN+rVV10": -4.06, "r²SCAN": -3.77, "PBEsol": -3.92, "LDA": -4.0, "HSE06": -3.76}, "C11_C22_C33_GPa": {"r²SCAN+rVV10": [363, 373, 377], "r²SCAN": [338, 372, 378], "PBEsol": [347, 360, 365], "LDA": [382, 377, 381], "HSE06": [329, 381, 384]}, "C23_C13_C12_GPa": {"r²SCAN+rVV10": [130, 116, 142], "r²SCAN": [128, 105, 130], "PBEsol": [127, 115, 138], "LDA": [137, 133, 155], "HSE06": [128, 99, 127]}, "C44_C55_C66_GPa": {"r²SCAN+rVV10": [90, 81, 117], "r²SCAN": [88, 74, 112], "PBEsol": [83, 75, 110], "LDA": [88, 83, 118], "HSE06": [89, 71, 111]}, "Hill_bulk_and_shear_moduli_GPa": {"r²SCAN+rVV10": [210, 104], "r²SCAN": [201, 101], "PBEsol": [203, 98], "LDA": [221, 104], "HSE06": [199, 101]}, "gap_eV": {"r²SCAN+rVV10": 2.35, "r²SCAN": 2.31, "PBEsol": 2.07, "LDA": 2.13, "HSE06": 4.09}, "lattice_constants_A": {"r²SCAN+rVV10": [5.268, 5.057, 5.112], "r²SCAN": [5.285, 5.07, 5.128], "PBEsol": [5.262, 5.056, 5.11], "LDA": [5.214, 5.015, 5.066], "HSE06": [5.284, 5.074, 5.128]}, "what_explains_them_in_r²SCAN+rVV10": {"volume_per_cation_site_A3": 34.04, "density_g_per_cm3": 10.063, "by_element": {"La": {"coordination": 6.6, "bond_A": 2.392, "bader_charge_e": 2.13, "mean_born_charge_e": 4.29, "shift_against_O_pm_per_MV_per_cm": 1.02, "shift_against_O_pm_per_percent_of_strain": -1.92}, "Hf": {"coordination": 6.6, "bond_A": 2.131, "bader_charge_e": 2.72, "mean_born_charge_e": 5.2, "shift_against_O_pm_per_MV_per_cm": 0.8, "shift_against_O_pm_per_percent_of_strain": -1.03}, "Ce": {"coordination": 6.8, "bond_A": 2.273, "bader_charge_e": 2.41, "mean_born_charge_e": 5.4, "shift_against_O_pm_per_MV_per_cm": 1.07, "shift_against_O_pm_per_percent_of_strain": -1.7}, "O": {"coordination": 3.3, "bond_A": 2.139, "bader_charge_e": -1.36, "mean_born_charge_e": -2.62}}, "largest_shear_stress_that_the_held_shape_leaves_GPa": 0.9, "anions'_mean_polar_shift_A": 0.265, "vacancies'_and_guest_anions'_sites": [{"what": "anion vacancy", "bonded_sites": ["Hf", "Hf", "La"], "nearest_dopant_A": 2.0}], "effective_polar_frequency_per_cm": 292, "ions'_part_of_the_permittivity_33": {"linear": 19.4, "between fields of ±1 MV/cm": 19.4}, "with_the_ions_clamped": {"e33_C_per_m2": 0.56, "C33_GPa": 433}, "ions'_part_of_e33_C_per_m2": {"linear": -2.06, "between strains of ±0.5%": -2.07}}}, "tetragonal (P4₂/nmc)": {"mean_static_permittivity": {"r²SCAN+rVV10": 28.9, "PBEsol": 30.6, "LDA": 27.4}, "static_permittivity's_principal_values": {"r²SCAN+rVV10": [25.0, 26.8, 35.1], "PBEsol": [25.8, 29.8, 36.1], "LDA": [24.5, 27.2, 30.6]}, "mean_optical_permittivity": {"r²SCAN+rVV10": 4.82, "PBEsol": 5.25, "LDA": 5.28}, "Hill_bulk_and_shear_moduli_GPa": {"r²SCAN+rVV10": [215, 82]}, "gap_eV": {"r²SCAN+rVV10": 1.85, "PBEsol": 1.65, "LDA": 1.71}, "lattice_constants_A": {"r²SCAN+rVV10": [5.159, 5.133, 5.111], "PBEsol": [5.156, 5.122, 5.108], "LDA": [5.106, 5.08, 5.066]}, "share_of_Hf_and_Zr_with_eight_bonds_of_those_that_vacancies_allow": {"r²SCAN+rVV10": 0.28, "PBEsol": 0.32, "LDA": 0.32}, "no_value": {"r²SCAN": "It distorted past our own limits for counting it as that phase. It ended 0.43 Å rms from the pure tetragonal phase, with 8 atoms over 0.7 Å from its sites, and 25% of the way to the antipolar phase.", "HSE06": "It distorted past our own limits for counting it as that phase. It ended 0.42 Å rms from the pure tetragonal phase, with 7 atoms over 0.7 Å from its sites, and 24% of the way to the antipolar phase."}, "what_explains_them_in_r²SCAN+rVV10": {"volume_per_cation_site_A3": 33.84, "density_g_per_cm3": 10.124, "by_element": {"La": {"coordination": 7.9, "bond_A": 2.443, "bader_charge_e": 2.15, "mean_born_charge_e": 4.27, "shift_against_O_pm_per_MV_per_cm": 0.83}, "Hf": {"coordination": 6.7, "bond_A": 2.136, "bader_charge_e": 2.73, "mean_born_charge_e": 5.23, "shift_against_O_pm_per_MV_per_cm": 0.91}, "Ce": {"coordination": 7.5, "bond_A": 2.333, "bader_charge_e": 2.42, "mean_born_charge_e": 5.24, "shift_against_O_pm_per_MV_per_cm": 1.07}, "O": {"coordination": 3.4, "bond_A": 2.149, "bader_charge_e": -1.36, "mean_born_charge_e": -2.63}}, "largest_shear_stress_that_the_held_shape_leaves_GPa": 0.9, "anions'_mean_tetragonal_shift_along_a_b_c_A": [0.15, 0.07, 0.02], "vacancies'_and_guest_anions'_sites": [{"what": "anion vacancy", "bonded_sites": ["Hf", "Hf", "Hf", "La"], "nearest_dopant_A": 2.1}], "effective_polar_frequency_per_cm": 252, "ions'_part_of_the_permittivity_33": {"linear": 22.9, "between fields of ±1 MV/cm": 23.1}}}, "monoclinic (P2₁/c)": {"mean_static_permittivity": {"r²SCAN+rVV10": 18.8, "r²SCAN": 19.4, "PBEsol": 19.9, "LDA": 18.8, "HSE06": 18.8}, "static_permittivity's_principal_values": {"r²SCAN+rVV10": [15.9, 19.7, 20.8], "r²SCAN": [16.4, 20.3, 21.6], "PBEsol": [16.8, 20.7, 22.1], "LDA": [15.9, 19.7, 20.9], "HSE06": [16.1, 19.3, 20.9]}, "mean_optical_permittivity": {"r²SCAN+rVV10": 4.66, "r²SCAN": 4.62, "PBEsol": 5.05, "LDA": 5.09, "HSE06": 4.29}, "Hill_bulk_and_shear_moduli_GPa": {"r²SCAN+rVV10": [168, 94]}, "gap_eV": {"r²SCAN+rVV10": 2.08, "r²SCAN": 2.02, "PBEsol": 1.81, "LDA": 1.87, "HSE06": 3.73}, "lattice_constants_A": {"r²SCAN+rVV10": [5.272, 5.128, 5.231], "r²SCAN": [5.313, 5.154, 5.23], "PBEsol": [5.287, 5.136, 5.221], "LDA": [5.224, 5.086, 5.187], "HSE06": [5.327, 5.169, 5.219]}, "what_explains_them_in_r²SCAN+rVV10": {"angles_deg": [90.0, 90.0, 98.2], "volume_per_cation_site_A3": 34.99, "density_g_per_cm3": 9.79, "by_element": {"La": {"coordination": 6.6, "bond_A": 2.377, "bader_charge_e": 2.14, "mean_born_charge_e": 4.28, "shift_against_O_pm_per_MV_per_cm": 0.63}, "Hf": {"coordination": 6.6, "bond_A": 2.128, "bader_charge_e": 2.72, "mean_born_charge_e": 5.14, "shift_against_O_pm_per_MV_per_cm": 0.56}, "Ce": {"coordination": 6.3, "bond_A": 2.264, "bader_charge_e": 2.39, "mean_born_charge_e": 5.41, "shift_against_O_pm_per_MV_per_cm": 0.69}, "O": {"coordination": 3.3, "bond_A": 2.138, "bader_charge_e": -1.36, "mean_born_charge_e": -2.59}}, "largest_shear_stress_that_the_held_shape_leaves_GPa": 0.9, "vacancies'_and_guest_anions'_sites": [{"what": "anion vacancy", "bonded_sites": ["Ce", "Hf", "Hf"], "nearest_dopant_A": 2.1}], "effective_polar_frequency_per_cm": 324, "ions'_part_of_the_permittivity_33": {"linear": 14.9, "between fields of ±1 MV/cm": 14.9}}}}, "changes": {"from": "HfO2, stress-free", "the polar phase's mean static permittivity": {"r²SCAN+rVV10": 1.8, "r²SCAN": 1.9, "PBEsol": 1.9, "LDA": 1.8, "HSE06": 1.9, "methods_agree_on_the_sign": "yes"}, "the polar phase's e33, in C/m²": {"r²SCAN+rVV10": -0.1, "r²SCAN": -0.12, "PBEsol": -0.06, "LDA": -0.02, "HSE06": -0.11, "methods_agree_on_the_sign": "yes"}, "the polar phase's d33 with its plane clamped, in pm/V": {"r²SCAN+rVV10": -0.64, "r²SCAN": -0.67, "PBEsol": -0.5, "LDA": -0.36, "HSE06": -0.65, "methods_agree_on_the_sign": "yes"}, "the tetragonal phase's mean static permittivity": {"r²SCAN+rVV10": -50.7, "PBEsol": -54.8, "LDA": -28.8, "methods_agree_on_the_sign": "yes"}, "the monoclinic phase's mean static permittivity": {"r²SCAN+rVV10": 1.5, "r²SCAN": 1.8, "PBEsol": 1.7, "LDA": 1.3, "HSE06": 1.8, "methods_agree_on_the_sign": "yes"}}, "r²SCAN+rVV10_structure_of_the_polar_phase": {"cell_A": [[10.535, 0.0, 0.0], [0.0, 10.114, 0.0], [0.0, 0.0, 10.224]], "fractional_positions": {"La": "0.9983 0.0102 0.0003; 0.4910 0.5018 0.4913", "Hf": "0.9836 0.9894 0.5018; 0.0151 0.7581 0.7525; 0.0167 0.7524 0.2519; 0.9818 0.4834 0.0009; 0.9861 0.4946 0.4998; 0.0153 0.2632 0.7436; 0.0099 0.2651 0.2698; 0.7654 0.9910 0.7505; 0.7669 0.9865 0.2520; 0.7380 0.7622 0.0088; 0.7338 0.7649 0.5037; 0.7649 0.4881 0.2502; 0.7274 0.2563 0.9972; 0.7310 0.2481 0.4952; 0.4793 0.9892 0.0021; 0.4811 0.9868 0.5011; 0.5182 0.7643 0.7597; 0.5154 0.7590 0.2477; 0.4877 0.4947 0.0001; 0.5134 0.2542 0.7452; 0.5137 0.2521 0.2471; 0.2646 0.9870 0.7514; 0.2639 0.9857 0.2554; 0.2341 0.7504 0.9984; 0.2285 0.7586 0.5028; 0.2664 0.4937 0.7482; 0.2619 0.4880 0.2407; 0.2527 0.2634 0.9871; 0.2361 0.2566 0.4986", "Ce": "0.7576 0.5006 0.7451", "O": "0.8645 0.8570 0.8753; 0.8809 0.8528 0.6271; 0.8680 0.8535 0.3780; 0.8806 0.8455 0.1325; 0.9366 0.5924 0.8308; 0.8237 0.5930 0.5560; 0.9311 0.5841 0.3170; 0.8159 0.5850 0.0712; 0.8729 0.3432 0.8813; 0.8876 0.3553 0.6208; 0.8672 0.3523 0.3792; 0.8865 0.3497 0.1306; 0.9280 0.0934 0.7933; 0.8135 0.0820 0.5596; 0.9352 0.0864 0.3127; 0.8069 0.0956 0.0778; 0.6144 0.9013 0.8826; 0.6299 0.9013 0.6290; 0.6154 0.8873 0.3797; 0.6320 0.8948 0.1302; 0.6788 0.6689 0.8413; 0.5935 0.6622 0.6052; 0.6711 0.6476 0.3339; 0.5680 0.6612 0.0744; 0.6076 0.3864 0.8761; 0.6372 0.3721 0.6245; 0.6261 0.3769 0.3618; 0.6348 0.3925 0.1206; 0.6780 0.1559 0.8211; 0.5616 0.1533 0.5680; 0.6774 0.1467 0.3213; 0.5567 0.1577 0.0692; 0.3657 0.8559 0.8788; 0.3832 0.8557 0.6300; 0.3654 0.8480 0.3783; 0.3843 0.8552 0.1256; 0.4347 0.5929 0.8222; 0.3082 0.6002 0.5820; 0.4204 0.5908 0.2879; 0.3099 0.5768 0.0571; 0.3704 0.3595 0.8688; 0.3728 0.3429 0.6266; 0.3576 0.3466 0.3602; 0.3881 0.3539 0.1176; 0.4213 0.0951 0.8286; 0.3124 0.0852 0.5709; 0.4297 0.0840 0.3194; 0.2934 0.0874 0.0729; 0.1247 0.8820 0.8707; 0.1294 0.8964 0.6259; 0.1142 0.8910 0.3770; 0.1417 0.8746 0.1331; 0.1798 0.6545 0.8230; 0.0630 0.6615 0.5753; 0.1793 0.6504 0.3305; 0.0731 0.6399 0.0825; 0.1212 0.3927 0.8751; 0.1336 0.3951 0.6233; 0.1165 0.3951 0.3750; 0.1294 0.3502 0.1206; 0.1682 0.1482 0.8380; 0.0661 0.1618 0.5641; 0.1750 0.1522 0.3177"}}, "notes_on_the_results": {"doubts": ["In every method the tetragonal cell has distorted with the cell's own period, and only 28 to 32% of the Hf and Zr that could have eight bonds keep them. That can halve its permittivity."]}, "run_times": ["one phase's search with PET-MAD, and its r²SCAN+rVV10 relaxations in our DFT code, 6 runs (95 atoms): 510 to 2,968 s each on 8 vCPUs (AMD EPYC, Intel Xeon).", "r²SCAN+rVV10 relaxations and responses to fields and strains, for 3 phases, in our DFT code (95 atoms): 276 s on one H100.", "the phases relaxed again in r²SCAN, in our DFT code, with steps from PET-MAD (95 atoms): 1,020 s on 8 vCPUs (Intel Xeon).", "r²SCAN relaxations and responses to fields and strains, for 3 phases, in our DFT code (95 atoms): 163 s on one H100.", "the phases relaxed again in PBEsol, in our DFT code, with steps from PET-MAD (95 atoms): 640 s on 8 vCPUs (Intel Xeon).", "PBEsol relaxations and responses to fields and strains, for 3 phases, in our DFT code (95 atoms): 129 s on one H100.", "the phases relaxed again in LDA, in our DFT code, with steps from PET-MAD (95 atoms): 176 s on 8 vCPUs (AMD EPYC).", "LDA relaxations and responses to fields and strains, for 3 phases, in our DFT code (95 atoms): 111 s on one H100.", "HSE06 relaxations and responses to fields and strains, for 3 phases, in our DFT code (95 atoms): 565 s on one H100."]}